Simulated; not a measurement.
{"formula": "YCu3Mn4O12", "space_group": "Im-3", "property": "magnetic ground state among collinear orders", "method": {"name": "r²SCAN", "program": "dft", "known_error": "On oxides and halides that come out as metals without a U in our tests, it told rightly whether a magnet has a net moment or is an antiferromagnet in 25 of 44, and gave moments to 32 of 38 that have no magnetic order. Its competing phases and elements may have used any of our builds. Put on one zero, their energies agreed within 0.13 meV per atom in nine of ten, but about one magnetic run in fifty ended in another state."}, "notes": ["The moments are spins alone, and a site's is that within a sphere whose radius is about 0.4 of its atom's shortest bond.", "The polarisation is averaged over about 0.1 eV.", "r²SCAN binds monovalent Cu in oxides too weakly against divalent Cu and the metal, by about 0.1 eV for each Cu atom in our test against measurement. So it makes Cu₂O unstable against CuO and Cu, though the real one is stable.", "Without a U, r²SCAN can turn an insulating oxide or halide with moments into a metal.", "r²SCAN can give a metal moments that are too large, or that the real one lacks, and can choose the wrong order."], "caution": "Some of these results are doubtful; see the notes after them.", "values": {"magnetic_order": "ferrimagnetic", "kind_of_order_is_decided_in_this_method": true, "net_moment_μB_per_formula_unit": 10.0, "magnetisation_T": 0.62, "site_moments_μB": {"Cu": -0.61, "Mn": 2.71, "O": -0.05}, "spin_polarisation_at_fermi_level_percent": 100, "whole_band_gap_of_the_insulating_spin_eV": 1.35, "list_of_orders": [{"order": "the ground state's order (spins opposed in all of the Cu–Mn pairs at 3.14 Å and none of the Mn–Mn pairs at 3.63 Å)", "energy_meV_per_magnetic_atom": -82}, {"order": "spins opposed in 2/3 of the Cu–Mn pairs at 3.14 Å and none of the Mn–Mn pairs at 3.63 Å", "energy_meV_per_magnetic_atom": -54}, {"order": "spins opposed in 3/4 of the Cu–Mn pairs at 3.14 Å and half of the Mn–Mn pairs at 3.63 Å", "energy_meV_per_magnetic_atom": -53}, {"order": "spins opposed in half of the Cu–Mn pairs at 3.14 Å and all of the Mn–Mn pairs at 3.63 Å", "energy_meV_per_magnetic_atom": -10.3}, {"order": "parallel spins", "energy_meV_per_magnetic_atom": 0}]}, "measured": ["Measured: saturation moment per atom 0.47 μB (distorted perovskite, NaMn7O12 type, 4.2 K, magnetisation isotherms).", "Measured: saturation moment per atom 0.47 μB."], "structure": {"cell": {"a": 7.234}, "sites": [["Y", "2a", 0, 0, 0], ["Cu", "6b", 0, 0.5, 0.5], ["Mn", "8c", 0.25, 0.25, 0.25], ["O", "24g", 0, 0.178, 0.298]], "relaxed_in": "r²SCAN", "starting_structure": "a measured one from the Crystallography Open Database"}, "ground_state": {"method": "r²SCAN", "program": "dft", "energy_above_hull_meV_per_atom": 4}, "notes_on_the_results": {"notes": ["By their coarse meshes of k-points, the list's energies can be several meV off.", "Spins are opposed in all of the Cu–Mn pairs at 3.13 Å and in none of the Cu–Cu pairs at 3.62 Å. The pairs that O bridges at over 140° are Mn–O–Mn at 3.62 Å (142°), all parallel.", "This is the lowest state found from 15 collinear starts. The list's distances and energies, per Cu or Mn atom, are from rougher runs with fewer k-points, on the structure relaxed from parallel spins. With the two compared states relaxed and with the full k-points, this state lies 85 meV per Cu or Mn atom below parallel spins. The list leaves out further states, from −36 up.", "It is a half-metal, with its gap in the minority spin."]}}